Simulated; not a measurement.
{"title": "AsH₂* → AsH* + H*, at two bonded surface atoms (Ga–AsH₂ and Sb–H) on GaSb(110)", "sort": "decomposition of an adsorbed fragment", "process": "epitaxy on GaSb from the vapour, or its doping, pretreatment or contamination", "equation": "AsH₂* → AsH* + H*", "surface": "GaSb(110): unreconstructed, and the face of cleavage rather than the usual one of growth. It is clean but for the reacting site. The site is two bonded surface atoms (Ga and Sb), of which the first bears AsH₂ and the second H. In the equation, * marks a group on the surface.", "series": [{"series": "decomposition of an adsorbed fragment, as the crystal changes (reaction: AsH₂* → AsH* + H*; face: (110); cover of the other sites: none; site: two bonded surface atoms; other atom's group: H)", "what_changes": "the crystal", "here": "GaSb, at two bonded surface atoms (Ga–AsH₂ and Sb–H)"}, {"series": "decomposition of an adsorbed fragment, as the reaction changes (crystal: GaSb; face: (110); cover of the other sites: none; site: two bonded surface atoms; other atom's group: H)", "what_changes": "the reaction", "here": "AsH₂* → AsH* + H*, at two bonded surface atoms (Ga–AsH₂ and Sb–H)"}], "method": {"slab": "The slab has 5 atomic layers, and was built at the bulk's r²SCAN+rVV10 lattice constants. Its lowest layer is held, as is the underside's ending of H. The top's reconstruction and cover were chosen, and weren't tested against others. For this record DFT relaxed all but the 24 held atoms of the slab's 76 (Ga₃₀Sb₃₀AsH₁₅), in a periodic cell of 12.95 by 12.21 Å at 90° (1.58 nm²) that is 25 Å high.", "dft": "Plane-wave PAW DFT in our DFT code, with a cutoff of 510 eV (around which the plane waves fade out), a 2×2 mesh of k-points shifted from Γ by 0.5 and 0.5 of a step, Gaussian smearing of 0.02 eV and a dipole correction. Structures were converged on r²SCAN+rVV10's own forces, to 0.03 eV/Å unless a doubt says otherwise, by our optimiser, in which a learned potential only chooses the next point. Each energy is then a single point with a search for lower electronic states, magnetic ones included. The values in HSE06-D3(BJ), rev-vdW-DF2 and RPBE are such single points on r²SCAN+rVV10's structures, and not those methods' own minima or saddles. RPBE has no dispersion term, so can put a state that dispersion binds, as it does a large adsorbed molecule, far too high.", "search": "Paths were searched with the potential PET-MAD (PET-MAD-S 1.6, learned from r²SCAN without spin), with D3(BJ) added. From 11 choices of reacting atoms it relaxed 114 poses with the bonds half made, tried to climb from 19 of them to saddles, and drove the bonds from 10 other starts, and found 16 paths, repeats included. The choices were of these sorts: the group's H moves to a surface Sb atom that is bonded to its site, and its As atom bonds to a surface Sb atom that is bonded to its site; the group's H moves to a surface Sb atom that is bonded to its site, and its As atom bonds to a surface Ga atom that is two bonds from its site; the group's H moves to a surface Sb atom that is three or more bonds from its site, and its As atom bonds to a surface Sb atom that is bonded to its site; the group's H moves to a surface Sb atom that is three or more bonds from its site, and its As atom bonds to a surface Ga atom that is two bonds from its site; the group's H moves to a surface Ga atom that is two bonds from its site, and its As atom bonds to a surface Sb atom that is bonded to its site. 6 of the lowest paths were then tried in DFT. The record gives one that runs downhill from the gas if there is one, and otherwise the lowest, preferring those without side reactions. Each saddle has a negative curvature in DFT, and was followed down on both sides. A lower path, or another reaction altogether, may exist.", "zero_point_terms": "They are harmonic, from the vibrations of 13 atoms at and around the reacting bonds, with all the others held. Each is for r²SCAN+rVV10's own states, and needn't suit a method whose value is between others. ", "warnings": "The optimiser's points go through the program's interface for dynamics, which can warn of a trajectory's energy whenever the search jumps to an unrelated structure. A real change of electronic state at a given structure shows against its single point, and is then listed as a doubt."}, "known_errors": ["This sort of step missed our check against measurements. Against a barrier that we estimated from the measured lifetime of SiH₃ on Si(001) and an assumed prefactor, with zero-point terms added and the lowest of our mechanisms, r²SCAN+rVV10 was 0.34 eV too low (36% of its size). On the same structures the error was 0.34 eV (37%) in HSE06-D3(BJ), 0.53 eV (56%) in rev-vdW-DF2, 0.40 eV (43%) in RPBE.", "In 94 random steps of this kind, a second search with two to four times the tries found a path more than 0.1 eV lower, or one with no barrier, in 6, where barriers averaged 1.0 eV. Six slower ones hadn't ended, and neither search can find a mechanism that wasn't among its routes.", "On our structures, mostly of non-metals, VASP's single points repeated 133 of r²SCAN+rVV10's barriers to 0.008 eV on average (1% of their mean size), and 159 reaction energies to 0.012 eV (1%). A finer k-mesh moved such values by under 0.01 eV on average (under 1%), and by 0.17 eV at most.", "Energies are electronic ones, extrapolated to no smearing, with no zero-point, thermal or entropy terms and no spin–orbit coupling. They hold for this slab and coverage, and the slab's size wasn't varied for this case."], "doubts": ["Some of these results are doubtful; see the notes after them."], "reacting_bonds": {"site_and_mechanism": "the group's H moves to a surface Sb atom that is three or more bonds from its site, and its As atom bonds to a surface Ga atom that is two bonds from its site", "bonds_to_form": ["H75–Sb10", "As74–Ga7"], "bonds_to_break": ["As74–H75"]}, "outcome": "One saddle was found on the path.", "values": [{"quantity": "barrier", "definition": "The energy of the saddle less that of the surface before the step.", "eV": {"r²SCAN+rVV10": 1.57, "HSE06-D3(BJ)": 1.6, "rev-vdW-DF2": 1.38, "RPBE": 1.54}, "agreement": "The slab's 3 methods with dispersion span 0.22 eV, or 14% of r²SCAN+rVV10's value.", "zero_point_term_to_add_eV": {"r²SCAN+rVV10": -0.09}}, {"quantity": "reverse barrier", "definition": "The energy of the saddle less that of the path's end.", "eV": {"r²SCAN+rVV10": 0.19, "HSE06-D3(BJ)": 0.22, "rev-vdW-DF2": 0.23, "RPBE": 0.23}, "agreement": "The slab's 3 methods with dispersion span 0.04 eV, or 21% of r²SCAN+rVV10's value.", "zero_point_term_to_add_eV": {"r²SCAN+rVV10": -0.07}}, {"quantity": "reaction energy", "definition": "The energy of the path's end less that of the surface before the step. It's negative where the step releases energy. The product is the minimum in which this path ends, and may not be the lowest.", "eV": {"r²SCAN+rVV10": 1.38, "HSE06-D3(BJ)": 1.39, "rev-vdW-DF2": 1.15, "RPBE": 1.31}, "agreement": "The slab's 3 methods with dispersion agree on the sign, and span 0.24 eV, or 17% of r²SCAN+rVV10's value. RPBE, without dispersion, has the same sign as r²SCAN+rVV10.", "zero_point_term_to_add_eV": {"r²SCAN+rVV10": -0.02}}, {"quantity": "reaction energy to the lowest product found", "definition": "The same equation's energy, to the lowest product of a separate search over sites and conformers, which was built by rule and relaxed by DFT. No path to that product was calculated. This case's series take this value. Its route or site, before it relaxed: with the group's As atom in the trough, on three atoms of the surface. In it Ga2 is bonded to H76, Sb10, Sb14 and Sb11; Ga8 is bonded to As74, Sb20, Sb5 and Sb4; Ga9 is bonded to Sb5, Sb6 and Sb21; Sb11 is bonded to Ga23, Ga3, As74 and Ga2; As74 is bonded to H75, Ga8 and Sb11; H76 is bonded to Ga2.", "eV": {"r²SCAN+rVV10": 0.17, "HSE06-D3(BJ)": 0.17, "rev-vdW-DF2": 0.12, "RPBE": 0.18}, "agreement": "The slab's 3 methods with dispersion agree on the sign, and span 0.05 eV, or 29% of r²SCAN+rVV10's value. RPBE, without dispersion, has the same sign as r²SCAN+rVV10."}], "rate_constants": {"about": "log₁₀ of rates in s⁻¹ over one saddle at one site, by harmonic transition-state theory. Each takes its method's energies, and r²SCAN+rVV10's quantum vibrations of the atoms that the zero-point terms cover, with those under 50 cm⁻¹ raised to that. The spread is that of the methods with dispersion. It isn't the whole error, since tunnelling, other paths, anharmonic motion and the other atoms' entropy are left out. None is given where a barrier is too low for the theory, or from a molecule that the method binds by under 3kT. They haven't been checked against measurements, and aren't rates of growth or etching.", "tables": [{"of": "From the surface before the step over the saddle. ", "rates": [{"celsius": 400, "log10_per_second": {"r²SCAN+rVV10": 0.8, "HSE06-D3(BJ)": 0.5, "rev-vdW-DF2": 2.2, "RPBE": 1.0}, "spread_in_decades": 1.7}, {"celsius": 550, "log10_per_second": {"r²SCAN+rVV10": 2.8, "HSE06-D3(BJ)": 2.6, "rev-vdW-DF2": 4.0, "RPBE": 3.0}, "spread_in_decades": 1.4}, {"celsius": 700, "log10_per_second": {"r²SCAN+rVV10": 4.3, "HSE06-D3(BJ)": 4.1, "rev-vdW-DF2": 5.2, "RPBE": 4.4}, "spread_in_decades": 1.1}]}, {"of": "Backwards from the path's end over the saddle.", "rates": [{"celsius": 400, "log10_per_second": {"r²SCAN+rVV10": 11.9, "HSE06-D3(BJ)": 11.6, "rev-vdW-DF2": 11.5, "RPBE": 11.5}, "spread_in_decades": 0.4}, {"celsius": 550, "log10_per_second": {"r²SCAN+rVV10": 12.1, "HSE06-D3(BJ)": 11.9, "rev-vdW-DF2": 11.8, "RPBE": 11.8}, "spread_in_decades": 0.3}, {"celsius": 700, "log10_per_second": {"r²SCAN+rVV10": 12.2, "HSE06-D3(BJ)": 12.0, "rev-vdW-DF2": 12.0, "RPBE": 12.0}, "spread_in_decades": 0.2}]}]}, "states": {"about": "All of these are r²SCAN+rVV10's, unless a key names another method. An atom's number is its place in the cell, and a bonded neighbour is any atom within about 1.3 times the sum of the covalent radii, which at a saddle can be a mere contact. Energies count from the surface before the step, with any arriving gas far away. An imaginary wavenumber is from DFT's curvature along a direction that the optimiser's model gave, so its size is a lower limit. Stiff vibrations are the harmonic ones above 1300 cm⁻¹, of the atoms around the reacting bonds alone. A slab's gap and edges are those of the whole thin slab at its k-points, surface states and underside included, so they aren't the material's own. Those points omit Γ, so they can overstate even the slab's gap, and serve only to compare states. The dipole is the whole cell's, and is positive where its positive end is on top.", "in_order": [{"state": "the surface before the step", "is": "a minimum", "energy_eV": 0.0, "lengths_Å": {"H75–Sb10": 4.31, "As74–Ga7": 5.5, "As74–H75": 1.52}, "stiff_vibrations_per_cm": [1928, 2143, 2164], "bonded_neighbours_Å": {"Ga7": "Sb6 2.59, Sb19 2.60, Sb4 2.64", "Sb10": "Ga1 2.62, Ga2 2.63, Ga22 2.68", "As74": "H75 1.52, H76 1.52, Ga8 2.46", "H75": "As74 1.52"}, "bader_charges_e": {"Ga7": 0.34, "Sb10": -0.27, "As74": 0.28, "H75": -0.26}, "gap_eV": {"r²SCAN+rVV10": 1.35, "HSE06-D3(BJ)": 1.7}, "band_edges_from_the_vacuum_eV": {"r²SCAN+rVV10": {"highest_filled": -5.07, "lowest_empty": -3.72}, "HSE06-D3(BJ)": {"highest_filled": -5.22, "lowest_empty": -3.52}}, "dipole_e_Å": 0.0}, {"state": "the path's start", "is": "a minimum", "energy_eV": 0.0, "lengths_Å": {"H75–Sb10": 3.12, "As74–Ga7": 2.45, "As74–H75": 1.52}, "other_bonds_since_the_reactants": "Ga8–As74 parted"}, {"state": "the saddle", "is": "a saddle", "energy_eV": 1.57, "lengths_Å": {"H75–Sb10": 1.82, "As74–Ga7": 2.4, "As74–H75": 2.13}, "angles_deg": {"As74–H75–Sb10": 134, "H75–As74–Ga7": 117}, "imaginary_wavenumber_per_cm": 429, "stiff_vibrations_per_cm": [1914, 2115], "bonded_neighbours_Å": {"Ga7": "As74 2.40, Sb19 2.65, Sb6 2.66, Sb4 2.78", "Sb10": "H75 1.82, Ga1 2.63, Ga2 2.66, Ga22 2.68", "As74": "H76 1.52, Ga7 2.40, Sb12 3.03", "H75": "Sb10 1.82"}, "bader_charges_e": {"Ga7": 0.45, "Sb10": -0.15, "As74": -0.18, "H75": -0.13}, "gap_eV": {"r²SCAN+rVV10": 0.79, "HSE06-D3(BJ)": 1.04}, "dipole_e_Å": 0.04, "other_bonds_since_the_reactants": "Sb12–As74 formed, and Ga8–As74 parted"}, {"state": "the path's end", "is": "a minimum", "energy_eV": 1.38, "lengths_Å": {"H75–Sb10": 1.7, "As74–Ga7": 2.43, "As74–H75": 2.96}, "stiff_vibrations_per_cm": [1914, 1936, 2135], "bonded_neighbours_Å": {"Ga7": "As74 2.43, Sb19 2.64, Sb6 2.65, Sb4 2.79", "Sb10": "H75 1.70, Ga1 2.66, Ga2 2.67, Ga22 2.68", "As74": "H76 1.52, Ga7 2.43, Sb12 2.84", "H75": "Sb10 1.70"}, "bader_charges_e": {"Ga7": 0.44, "Sb10": -0.01, "As74": -0.16, "H75": -0.26}, "gap_eV": {"r²SCAN+rVV10": 0.79, "HSE06-D3(BJ)": 1.04}, "dipole_e_Å": 0.03, "other_bonds_since_the_reactants": "Sb12–As74 formed, and Ga8–As74 parted"}]}, "structures": {"about": "Positions in Å of the reacting groups and the atoms that hold them, with the vacuum along +z. The slab is periodic in its plane, so two bonded atoms may be printed a cell apart. The minima and saddles are r²SCAN+rVV10's.", "the path's start": "Ga1 0.01 11.67 15.53; Ga2 4.34 11.67 15.51; Sb4 2.08 4.63 15.88; Sb6 -2.16 4.21 16.30; Ga7 -0.25 6.04 16.13; Sb10 2.18 10.41 16.28; Sb12 -2.15 10.38 16.28; Sb19 -0.03 7.50 13.92; Ga22 2.10 9.08 13.96; As74 -0.26 7.29 18.24; H75 1.03 8.02 17.93; H76 0.49 6.15 18.92", "the saddle": "Ga1 -0.12 11.60 15.58; Ga2 4.63 11.73 15.51; Sb4 2.06 4.64 15.92; Sb6 -2.13 4.31 16.35; Ga7 -0.25 6.17 16.11; Sb10 2.27 10.58 15.98; Sb12 -2.04 10.04 16.45; Sb19 0.02 7.45 13.80; Ga22 2.13 9.03 13.81; As74 0.07 8.12 17.48; H75 1.83 9.25 17.14; H76 -0.54 7.66 18.81", "the path's end": "Ga1 -0.18 11.55 15.61; Ga2 4.73 11.79 15.49; Sb4 2.03 4.67 15.92; Sb6 -2.13 4.32 16.32; Ga7 -0.29 6.21 16.08; Sb10 2.32 10.69 15.83; Sb12 -1.91 9.82 16.51; Sb19 0.03 7.44 13.77; Ga22 2.15 9.00 13.76; As74 -0.03 8.04 17.67; H75 2.43 9.58 17.11; H76 -1.17 7.54 18.55"}, "notes_on_the_results": {"doubts": ["As relaxed, the path's start differs from the surface as it was built and described: it has gained 1 Ga–As bond and has lost 1 Ga–As bond."]}, "run_times": ["relaxations with the learned potential PET-MAD and D3(BJ) (76 atoms): 19 s on 8 vCPUs (AMD EPYC).", "search for the step's paths with the learned potential PET-MAD and D3(BJ) (76 atoms): 1,280 s on 16 vCPUs (AMD EPYC).", "r²SCAN+rVV10 relaxation in our DFT code, with the learned potential PET-MAD choosing the steps, 6 runs (76 atoms): 69 to 304 s each on 16 vCPUs (AMD EPYC, AMD EPYC 9755, Intel Xeon, Intel Xeon 6975P-C).", "r²SCAN+rVV10 single point in our DFT code, with a search for lower electronic states, 9 runs (76 atoms): 112 to 836 s each on 16 vCPUs (AMD EPYC, AMD EPYC 9755, Intel Xeon).", "r²SCAN+rVV10 search for saddles and their ends in our DFT code, with the learned potential PET-MAD choosing the steps (76 atoms): 2,675 s on 16 vCPUs (AMD EPYC).", "rev-vdW-DF2 single point in our DFT code, with a search for lower electronic states, 2 runs (76 atoms): 166 to 176 s each on 16 vCPUs (AMD EPYC 9755, Intel Xeon).", "RPBE single point in our DFT code, with a search for lower electronic states, 2 runs (76 atoms): 144 to 164 s each on 16 vCPUs (AMD EPYC 9755, Intel Xeon).", "HSE06-D3(BJ) single point in our DFT code, with a search for lower electronic states (76 atoms): 24 s on one H100.", "rev-vdW-DF2 single points on 2 structures in our DFT code, with a search for lower electronic states (76 atoms): 423 s on 16 vCPUs (AMD EPYC 9755).", "RPBE single points on 2 structures in our DFT code, with a search for lower electronic states (76 atoms): 189 s on 16 vCPUs (AMD EPYC).", "HSE06-D3(BJ) single points on 2 structures in our DFT code, with a search for lower electronic states (76 atoms): 46 s on one H100.", "r²SCAN+rVV10 force constants by finite differences in our DFT code, 3 runs (76 atoms): 1,488 to 2,602 s each on 16 vCPUs (AMD EPYC, Intel Xeon).", "search for the lowest product with the learned potential PET-MAD and D3(BJ) (76 atoms): 276 s on 16 vCPUs (AMD EPYC).", "HSE06-D3(BJ) single point in our DFT code, with a search for lower electronic states (76 atoms): 1,759 s on 16 vCPUs (AMD EPYC 9755).", "ωB97M-V single point in our DFT code, with a search for lower electronic states (76 atoms): 6,243 s on 16 vCPUs (AMD EPYC 9755)."]}